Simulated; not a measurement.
{"formula": "W2MoSe2S4", "space_group": "P-6m2", "property": "point defect", "of": {"defect": "W on Mo's site"}, "method": {"name": "HSE06 supercell at one k-point, with the atoms held where r²SCAN+rVV10 left them after a search in PBEsol, and corrected for its size", "program": "VASP 6.6.1, with our DFT code for the band gap and the permittivities, and pydefect 0.10.1 for the correction"}, "notes": ["Charges from +2 to −2 were calculated, in a supercell of 81 atoms whose images lie 9.6 Å apart. There, at one mean-value k-point, away from Γ, VASP relaxed 15 defect structures with PBEsol, and then, with r²SCAN+rVV10, the best at each charge that the defect held. A relaxation stops, often at its first step in the second functional, once it is predicted to gain under 4 meV more in the first or 8 meV in the second, and that gain is counted. One that runs out of steps may have up to 50 meV left. The size correction (after Kumagai and Oba) uses a static permittivity of 5.1 to 14.0 by axis.", "VASP then ran HSE06 on one of the defect's structures and on the perfect cell, with the atoms held. Those are the states that were stable in r²SCAN or might become so, with any other spin that lay lowest in PBEsol but that neither of the two could hold, and the hybrid hasn't tested any other charge. The valence-band top is the perfect cell's highest level, moved by r²SCAN's step from its k-point to the true top, and the gap of 1.5 eV is HSE06's by our DFT code. These values leave out spin–orbit coupling, which narrows the ground state's gap by 0.05 eV.", "Where W has a partly filled d or f shell, its levels are less sure, since its structures and spins come from semilocal functionals, and a hybrid too can misplace such a shell.", "Each charge's spin was chosen at a k-point that splits degenerate levels, and in PBEsol unless another came close there, so a higher one may be the true one. An electron that might trap itself beside it wasn't sought. Only the nearest neighbours are listed, so longer bonds may be left out.", "The remaining notes are on the crystal's structure and ground state.", "The gap in r²SCAN+rVV10 is typically 20 to 30% too narrow, by our tests."], "values": {"host_band_gap_eV": 1.48, "stable_charges": [0], "transition_levels": []}, "structure": {"cell": {"a": 3.21, "c": 19.655}, "sites": [["W", "2g", 0, 0, 0.327], ["Mo", "1c", "1/3", "2/3", 0], ["Se", "2g", 0, 0, 0.086], ["S", "2h", "1/3", "2/3", 0.2481], ["S", "2h", "1/3", "2/3", 0.4058]], "relaxed_in": "r²SCAN+rVV10", "starting_structure": "a calculated one from the Alexandria database"}, "ground_state": {"method": "r²SCAN+rVV10", "program": "our DFT code", "energy_above_hull_meV_per_atom": 20, "magnetic_order": "none"}, "notes_on_the_results": {"notes": ["The defect is neutral at every Fermi level, with no level found in the gap. No positive state was found to be stable in the gap. No negative state was found to be stable in the gap.", "Counting from the valence-band top, the study from r²SCAN+rVV10's energies, in the same gap, has no level in the gap.", "At a charge of 0, it has 6 Se at 2.51 Å, where Mo had 6 Se at 2.51 Å."], "on_the_method": {"known_error": "This sort of defect wasn't checked systematically, but donors' levels deeper than 0.1 eV were 0.3 eV from measured ones on average, and anion vacancies' 0.5 eV."}}, "run_times": {"this_property": ["Our DFT code, r²SCAN single point, 2 runs (9 atoms): 16 s (98 k-points) and 18 s (288 k-points) on 4 vCPUs (AMD EPYC).", "Our DFT code, r²SCAN single point with band energies, 3 runs (9 atoms, 98 k-points): from 13 s (bands at 28 k-points) to 22 s (bands at 67 k-points) on 4 vCPUs (AMD EPYC), summing to 48 s.", "Our DFT code, HSE06 single point with band energies (9 atoms, 162 k-points, bands at 1 k-point): 62 s on 16 vCPUs (Intel Xeon).", "Our DFT code, r²SCAN single point with band energies (9 atoms, 162 k-points, bands at 4 k-points): 8 s on 4 vCPUs (Intel Xeon).", "Our DFT code, r²SCAN DFPT Γ-point phonons, permittivity and Born charges with their ground state (9 atoms, 200 k-points, further k-points of its own for the field's response): 52 s on 16 vCPUs (Intel Xeon).", "pydefect, finite-size charge corrections, 12 runs: 3 to 4 s each on 4 vCPUs (AMD EPYC), summing to 40 s.", "Its runs, timed or not, include those on the perfect crystal, and the semilocal search for the defect's structures."]}}